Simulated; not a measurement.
{"formula": "Sr2LaAu3", "space_group": "Cmmm", "property": "Bader charges", "method": {"name": "r²SCAN, with Bader's analysis of the density", "program": "our DFT code", "known_error": "In our tests on over 100 crystals, our DFT code's and VASP's mean charges of an element differed by 0.01 e in the median, and by about 0.3 e at most, in perchlorates, where our DFT code's match a calculation with all the electrons."}, "notes": ["A Bader charge is not an oxidation state: in a salt it's usually smaller, and in an alloy it also counts how the atoms share the space.", "Our own script averages the atoms' charges, and gives any maximum of the density on a bond between two like atoms of a non-metal or metalloid to those atoms.", "Electrons between the atoms, as in an electride, count as an atom's unless the density has a maximum there.", "The values leave out spin–orbit coupling."], "values": {"mean_charges_e": {"Sr": 1.35, "La": 1.51, "Au": -1.41}, "mean_basin_volumes_Å3": {"Sr": 19.8, "La": 22.3, "Au": 34.3}}, "structure": {"cell": {"a": 5.362, "b": 16.165, "c": 7.606}, "sites": [["Sr", "2a", 0, 0, 0], ["Sr", "2d", 0, 0, 0.5], ["Sr", "4i", 0, 0.333, 0], ["La", "4j", 0, 0.3369, 0.5], ["Au", "4l", 0, 0.5, 0.2563], ["Au", "8n", 0, 0.1737, 0.2738]], "relaxed_in": "r²SCAN", "starting_structure": "a calculated one from the Alexandria database"}, "ground_state": {"method": "r²SCAN", "program": "our DFT code", "energy_above_hull_meV_per_atom": 44, "magnetic_order": "none"}, "run_times": {"this_property": ["Our DFT code, r²SCAN single point with Bader charges (12 atoms, 270 k-points): 16 s on 16 vCPUs (Intel Xeon)."]}}